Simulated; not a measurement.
{"formula": "LiAuBr4", "space_group": "P2_1/c", "property": "spin–orbit splittings at the band edges", "method": {"name": "r²SCAN with spin–orbit coupling", "program": "dft", "known_error": "In our tests on 11 semiconductors with no atom heavier than tellurium, r²SCAN's split-off energies were typically 5% under the measured ones (in Carrier and Wei, arXiv:cond-mat/0403409), while its gaps are usually too narrow, and its spin splittings have had only one test against measurement (Sakano et al., arXiv:1205.3005)."}, "notes": ["The bands, and so the gap, were made self-consistent with spin–orbit coupling, with no atom moved.", "The crystal has an inversion, which with time reversal keeps every level twofold, so no band's spins are split.", "Coordinates of k are in the reciprocal axes of the conventional cell.", "The remaining notes are on the crystal's structure and ground state.", "In our tests on compounds of Rh, Ir, Pd, Pt or Au with oxygen or a halogen, the gap in r²SCAN+rVV10 was typically 30 to 50% narrower than HSE06's, which may itself be too wide."], "caution": "The crystal's structure or ground state is in some doubt; see the notes after the results.", "structure": {"cell": {"a": 6.584, "b": 4, "c": 13.41, "beta": 116.29}, "sites": [["Li", "2a", 0, 0, 0], ["Au", "2d", 0.5, 0, 0.5], ["Br", "4e", 0.1927, 0.162, 0.8601], ["Br", "4e", 0.2984, 0.5016, 0.1164]], "relaxed_in": "r²SCAN+rVV10", "starting_structure": "a calculated one from the Open Quantum Materials Database"}, "values": {"r²SCAN_gap_without_the_coupling_eV": 1.13, "r²SCAN_gap_with_the_coupling_eV": 1.1, "valence_top_at": "near k = (0, 0, 0.17)", "conduction_bottom_at": "zone-boundary point k = (0.5, 0, 0)", "valence_spin_splitting_meV": 0, "valence_spin_splitting_coefficient_α_eV_Å": 0, "conduction_spin_splitting_meV": 0, "conduction_spin_splitting_coefficient_α_eV_Å": 0}, "ground_state": {"method": "r²SCAN+rVV10", "program": "dft", "energy_above_hull_meV_per_atom": 0, "magnetic_order": "none"}, "notes_on_the_results": {"notes": ["Without the coupling, neither edge is a threefold level that lies clear of the other bands, so no split-off energy is given.", "The remaining notes are on the crystal's structure and ground state.", "Learned potentials relaxed some other structures of this formula and put them higher, and DFT didn't calculate them, so one may still be lower."]}, "run_times": {"this_property": ["r²SCAN single point, 2 runs (12 atoms): 7 s (30 k-points) and 17 s (120 k-points) on 4 vCPUs (AMD EPYC).", "r²SCAN single point with band energies (12 atoms, 30 k-points, bands at 71 k-points): 8 s on 16 vCPUs (AMD EPYC).", "r²SCAN single point with band energies (12 atoms, 30 k-points, bands at 10 k-points): 11 s on 4 vCPUs (AMD EPYC).", "r²SCAN+SOC single point with band energies (12 atoms, 30 k-points, with a search for the band edges over many further k-points): 13 s on 16 vCPUs (AMD EPYC).", "Together these used 7.9 vCPU-minutes."]}}